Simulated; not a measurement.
{"formula": "La6RhIr2", "space_group": "C2/c", "property": "Bader charges", "method": {"name": "r²SCAN, with Bader's analysis of the density", "program": "our DFT code", "known_error": "In our tests on over 100 crystals, our DFT code's and VASP's mean charges of an element differed by 0.01 e in the median, and by about 0.3 e at most, in perchlorates, where our DFT code's match a calculation with all the electrons."}, "notes": ["Sites are numbered by element in the order of the structure's list, and are given only where an element's atoms differ by 0.05 e or more.", "A Bader charge is not an oxidation state: in a salt it's usually smaller, and in an alloy it also counts how the atoms share the space.", "Our own script averages the atoms' charges, and gives any maximum of the density on a bond between two like atoms of a non-metal or metalloid to those atoms.", "Electrons between the atoms, as in an electride, count as an atom's unless the density has a maximum there.", "The values leave out spin–orbit coupling."], "structure": {"cell": {"a": 13.502, "b": 12.575, "c": 7.185, "beta": 101.71}, "sites": [["La", "8f", 0.1209, 0.0814, 0.1244], ["La", "8f", 0.1285, 0.2582, 0.617], ["La", "8f", 0.131, 0.4329, 0.1272], ["Rh", "4e", 0, 0.6004, 0.25], ["Ir", "8f", 0.2329, 0.0853, 0.4956]], "relaxed_in": "r²SCAN", "starting_structure": "a calculated one from the Alexandria database"}, "values": {"mean_charges_e": {"La": 0.99, "Rh": -1.81, "Ir": -2.07}, "charges_of_unlike_sites_e": {"La1": 0.75, "La2": 1.02, "La3": 1.2}, "mean_basin_volumes_Å3": {"La": 32.6, "Rh": 33.6, "Ir": 34.6}}, "ground_state": {"method": "r²SCAN", "program": "our DFT code", "energy_above_hull_meV_per_atom": 29, "magnetic_order": "none"}, "run_times": {"this_property": ["Our DFT code, r²SCAN single point with Bader charges (18 atoms, 144 k-points): 43 s on 16 vCPUs (AMD EPYC)."]}}